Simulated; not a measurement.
{"material": "amorphous Ge₃₀Te₂₆S₂₄Se₂₀", "nominal_atomic_percent": {"Ge": 30.0, "S": 24.0, "Se": 20.0, "Te": 26.0}, "how_its_cells_were_made": "A learned potential (a NEP) cooled 6 melts of about 100 atoms (starting temperature 1200 K) at 0.7 K/ps, under 0.3 GPa, and another, PET-MAD, annealed them. VASP, in r²SCAN+rVV10 without spin, then relaxed each glass's atoms and volume at 0 K. The melts were cooled under a load, which was chosen to bring six trial glasses near their measured densities. So fast a quench leaves more disorder than a real glass has, and the composition may really crystallise or unmix.", "cell": "Number 5 of 6. One cell's values scatter about the glass's.", "atoms_in_the_cell": {"Ge": 30, "S": 24, "Se": 20, "Te": 26}, "structure": {"method": "A learned potential's quench, last relaxed in r²SCAN+rVV10 by our DFT code.", "cubic_cell_side_angstrom": 14.571, "positions_angstrom": {"Ge": [[4.36, 7.16, 2.56], [12.02, 12.04, 14.29], [14.33, 3.63, 8.88], [13.8, 8.39, 5.58], [5.26, 9.29, 11.89], [12.99, 10.55, 2.75], [7.56, 8.97, 2.32], [6.45, 0.2, 12.92], [1.19, 5.56, 4.2], [3.37, 0.88, 0.24], [11.3, 10.82, 10.92], [14.04, 0.76, 7.38], [0.81, 1.72, 13.42], [14.37, 7.23, 8.8], [0.13, 3.52, 1.77], [7.54, 11.93, 2.82], [11.2, 14.0, 9.09], [5.4, 8.65, 9.54], [1.81, 0.03, 4.39], [2.42, 7.72, 11.17], [12.53, 11.84, 5.84], [10.69, 8.79, 0.74], [1.82, 2.17, 3.05], [5.12, 12.33, 10.24], [5.36, 2.38, 5.99], [12.51, 2.36, 11.61], [4.22, 6.98, 14.12], [8.47, 2.7, 5.57], [11.22, 8.78, 8.22], [9.23, 14.48, 0.52]], "S": [[0.43, 8.86, 7.39], [14.05, 0.76, 11.93], [7.3, 1.92, 7.29], [3.49, 7.5, 9.21], [0.01, 3.66, 14.11], [9.03, 13.56, 2.55], [12.57, 10.31, 9.15], [13.58, 4.19, 10.92], [8.84, 7.57, 1.14], [0.22, 7.93, 10.89], [11.75, 12.1, 3.67], [12.89, 11.65, 12.24], [3.87, 2.08, 2.07], [0.9, 5.6, 2.0], [13.84, 11.3, 0.83], [6.14, 7.77, 13.25], [8.7, 10.22, 3.75], [8.35, 13.6, 13.28], [1.82, 3.51, 4.88], [2.87, 6.03, 12.61], [2.99, 2.04, 12.91], [12.04, 8.54, 2.49], [3.42, 8.48, 1.0], [6.21, 7.8, 3.65]], "Se": [[11.51, 9.07, 5.85], [6.34, 11.35, 12.06], [7.99, 1.84, 1.13], [14.12, 14.34, 5.2], [6.55, 10.69, 1.04], [10.69, 1.34, 10.4], [1.14, 0.04, 0.49], [9.98, 10.98, 0.21], [4.67, 4.54, 6.97], [4.87, 5.33, 1.12], [6.73, 2.93, 4.01], [1.18, 5.42, 8.26], [13.63, 6.07, 5.14], [0.27, 10.0, 4.16], [12.07, 6.62, 8.81], [2.98, 9.68, 12.34], [4.87, 13.69, 14.39], [11.62, 14.38, 0.11], [13.48, 13.49, 8.85], [9.74, 12.46, 10.19]], "Te": [[3.52, 14.57, 6.43], [6.05, 4.87, 10.71], [10.53, 1.04, 5.08], [1.54, 1.78, 8.59], [4.27, 3.41, 9.18], [12.48, 2.83, 7.21], [12.41, 2.75, 2.81], [9.87, 4.97, 5.63], [3.07, 7.2, 4.8], [9.92, 8.72, 11.62], [8.43, 3.66, 9.92], [2.1, 12.25, 7.65], [6.95, 2.66, 13.54], [5.62, 10.83, 8.11], [10.46, 4.71, 2.98], [4.05, 11.22, 4.4], [9.9, 5.07, 11.79], [5.98, 13.14, 4.49], [8.73, 9.57, 8.35], [2.34, 12.6, 2.77], [6.29, 0.09, 10.32], [7.42, 7.09, 8.95], [11.86, 7.74, 13.29], [2.52, 12.89, 10.22], [10.03, 13.46, 6.73], [10.9, 3.17, 13.49]]}}, "density": {"method": "The volume that VASP's r²SCAN+rVV10 gave after the learned potential's quench.", "known_error": "It was about 4% under the measured density in 32 chalcogenide glasses and films.", "g_per_cm3": 4.21}, "thermal_conductivity": {"method": "Calculated by the harmonic theory of Allen and Feldman, in r²SCAN+rVV10 without spin, by our plane-wave PAW DFT code. That relaxed the cell's atoms again at its volume, to 0.003 eV/Å, and found its force constants by perturbation theory, at 300 eV and Γ. They were interpolated to 4×4×4 wavevectors, with the long-ranged forces of the Born charges. A mode's diffusivity sums its couplings to the others by the heat flux, and we gave that sum's delta function a Gaussian's standard deviation of 0.44 meV, which is four spacings of the lower half of the modes. The modes have Bose–Einstein statistics, and the structure is frozen at every temperature. Anharmonicity, the long free paths of sound waves, any electrons' heat and a film's interfaces are left out.", "known_error": "It usually reads low, and it failed its check on changes. For about 35 chalcogenide glasses and films at room temperature, it gave a median of about 0.75 of the measured value, and 0.6 to 1.15 for eight in ten. Most bulk selenides read about 0.7, as did Ge₂Sb₂Te₅, the best-measured film, while one laboratory's films and two Te-rich glasses mostly read high. It followed the changes among bulk Ge–Ga–Se glasses, but among like tellurides it did worse than assuming none. Other temperatures are unchecked, and many such glasses soften or crystallise below 600 K.", "at_300_k_w_per_m_k": 0.144, "along_x_y_and_z_at_300_k_w_per_m_k": [0.147, 0.127, 0.157], "by_temperature_w_per_m_k": {"100 K": 0.128, "150 K": 0.136, "200 K": 0.14, "250 K": 0.142, "300 K": 0.144, "400 K": 0.145, "500 K": 0.146, "600 K": 0.146}}, "dielectric_response": {"method": "Perturbation theory in r²SCAN+rVV10 by our DFT code, on one shifted k-point, with the ions' part from the harmonic modes at Γ. One soft mode can dominate that part in a cell.", "known_error": "These weren't checked against measurements, and defect levels in a quenched cell's gap can inflate them. In 99 chalcogenide cells the electronic constant was a median 6% above that of a method in VASP, and the static one 9%.", "electronic_dielectric_constant": 7.72, "static_dielectric_constant": 11.7, "mean_born_charges_e": {"Ge": 2.44, "S": -1.68, "Se": -1.34, "Te": -0.24}}, "run_times": ["r²SCAN+rVV10 relaxation, perturbation theory with a field and Allen–Feldman sums in our DFT code (100 atoms): 853 s on 16 vCPUs (AMD EPYC)."]}